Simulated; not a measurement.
{"fragment": "SiBr3N(CH3)2", "formula": "SiC2H6NBr3", "face": "C49-TiSi₂(021)", "about": "Part of a network of reactions for the thermal atomic layer deposition of TiSi2 on itself. The slab was cut from the crystal at rev-vdW-DF2's lattice (a = 3.537, b = 13.585, c = 3.572 Å), and is 8.6 Å thick, with its lowest 56% of atoms held and Si outermost. In rev-vdW-DF2 it had the lowest surface energy, by only 0.1%, of 34 endings of 9 low-index faces that aren't polar, each in its smallest cell, at chemical potentials midway between those of the film's equilibria with its two neighbouring solids. In rev-vdW-DF2's tests of this slab with Cl, CO and an adatom, a finer k-mesh than the energies' moved an energy of adsorption by up to 0.010 eV (0.7%), a wider cell (where the site was the same) by 0.01 eV (0.8%), and more held layers by 0.04 eV (3.3%), where the percentages are of those energies' mean size. By rev-vdW-DF2's static energies this ending would take up more Si even at the film's Si-poor limit, so a lone fragment here binds to a face that would probably be partly covered. The solid TiSi2 of a cycle's reactions is the usual form, against which this one's static energy is -0.015 eV an atom in rev-vdW-DF2. The film is taken to be this form of the crystal, though it may grow in another, or be amorphous.", "method": "Plane-wave PAW DFT. rev-vdW-DF2 made the structures and vibrations, from starts that learned potentials proposed, and r²SCAN+rVV10, optB88-vdW and RPBE are single points on those structures. optB88-vdW is close kin to rev-vdW-DF2, so their agreement shows little, and RPBE has no dispersion, so it binds large fragments too weakly. A star marks what is adsorbed. Each fragment is alone in its cell on a clean face, where a film that grows is crowded and rough. Energies are electronic, with no zero-point energy unless they say so. The slab is Ti30Si60, with its lowest 50 atoms held, in a cell of 1.36 nm² by 27.5 Å, with a dipole correction. Its k-mesh is 2×2 shifted for structures and 3×3 for energies, which are extrapolated from a Gaussian smearing of 0.2 eV. Each energy had a search for lower electronic states. rev-vdW-DF2's also tested for a magnet, and the other methods have spin only where it found one. Free molecules and solids were relaxed in rev-vdW-DF2 too, in cells and meshes of their own, and each method has one cutoff for them and the slab. Atoms count as bonded within 1.22 times the sum of their covalent radii plus 0.1 Å, and hollows of different stacking aren't told apart. Wavenumbers are with the slab held still, so by the reduced mass the stretch of a bond to one of its atoms is too low, by up to about half where that atom is much the lighter.", "search": "The learned potential PET-MAD relaxed 112 starts, which were made by bringing the free molecule down onto the face, so a form that lies behind a barrier isn't among them. It then tried 96 changes to the lowest. Another learned potential relaxed 144 more starts. DFT relaxed 5 of the proposed structures.", "known_errors": ["Against 9 binding energies of H, O and small molecules on Ru, Rh and Ir, derived from measurements, the mean absolute error was 0.33 eV (29% of the mean size) in rev-vdW-DF2, 0.49 (43%) in r²SCAN+rVV10, 0.33 (29%) in optB88-vdW and 0.29 (25%) in RPBE. In rev-vdW-DF2, all of them were too strong. RPBE's error is mostly that of NH₃ and two alkanes, which it binds too weakly or not at all. In rev-vdW-DF2, 7 differences between them of over 0.2 eV (0.61 on average) were 25% off, and 100% had the right sign. So rev-vdW-DF2 missed our pass mark (0.2 eV and 25%, with differences under 50% off and 85% right in sign). Trends between faces are barely tested. No measured case had a halogen, a precursor or a large ligand, or was on Mo or a compound.", "A random 75 early fragments were searched again, about three times as hard and from another seed. In rev-vdW-DF2 that found a state over 0.1 eV lower (3% of a mean formation energy) in 6 of them, by at most 0.8 eV. The larger ones among them had had about 50 to 65 starts on PET-MAD, where later ones have 112."], "adsorption_energy_eV": {"reaction": "SiBr3N(CH3)2(g) → SiBr3N(CH3)2*", "rev-vdW-DF2": -0.75, "r²SCAN+rVV10": -0.76, "optB88-vdW": -0.88, "RPBE": 0.35, "range": "1.23 eV, 180% of their mean size (0.13 eV without RPBE)", "signs": "differ, but only by RPBE's"}, "formation_energy_eV": {"reaction": "2 CH4(g) + NH3(g) + SiH4(g) + 3 HBr(g) → SiBr3N(CH3)2* + 6 H2(g)", "rev-vdW-DF2": -1.7, "r²SCAN+rVV10": -1.62, "optB88-vdW": -1.95, "RPBE": 0.27, "range": "2.22 eV, 160% of their mean size (0.33 eV without RPBE)", "signs": "differ, but only by RPBE's"}, "desorption": {"about": "Whole, by detailed balance with an ideal gas, assuming that every collision sticks with no barrier, on 15 sites a nm². It may react sooner. The adsorbate's atoms vibrate harmonically on a rigid slab, with imaginary modes and those under 50 cm⁻¹ raised to that, which understates the entropy of what is loosely bound.", "°C": [200, 300, 400], "rev-vdW-DF2_zero_point_change_on_adsorbing_eV": 0.02, "free_energy_of_adsorption_at_10_Pa_eV": {"rev-vdW-DF2": [0.7, 0.99, 1.27], "r²SCAN+rVV10": [0.69, 0.97, 1.26], "optB88-vdW": [0.57, 0.86, 1.14]}, "log10_rate_constant_per_s": {"rev-vdW-DF2": [11.1, 12.3, 13.1], "r²SCAN+rVV10": [11.0, 12.2, 13.0], "optB88-vdW": [9.7, 11.2, 12.1], "range": [1.4, 1.1, 1.0]}, "unbound_at_this_structure_or_too_weakly_bound_for_a_rate_in": ["RPBE"]}, "in_rev-vdW-DF2": {"bonded": "no bond to the slab", "bonds_to_the_slab_Å": "none, and the nearest contact is 2.81 Å", "own_bonds_Å": {"C1–N5": 1.47, "N5–C6": 1.47, "N5–Si10": 1.73, "Si10–Br11": 2.21, "Si10–Br12": 2.21, "Si10–Br13": 2.23}, "bader_charge_e": -0.01, "bader_charges_e": {"C1": 0.3, "N5": -1.43, "C6": 0.3, "Si10": 2.65, "Br11": -0.65, "Br12": -0.65, "Br13": -0.65}, "work_function_eV": {"clean": 4.95, "with_it": 4.63}, "largest_move_of_a_slab_atom_Å": 0.04, "wavenumbers_cm-1": "14 18 23 30 36 38 92 99 133 138 145 155 224 225 261 286 339 396 469 492 664 938 1032 1072 1117 1122 1238 1388 1413 1420 1435 1436 1455 2897 2900 2948 2951 3030 3031", "poses_and_their_eV_above_it_on_the_structures_mesh": [["no bond to the slab", 0.0], ["no bond to the slab", 0.02]], "structure_Å": "C1 0.00 0.00 2.96; H2 -0.35 -0.36 3.94; H3 -0.29 1.05 2.83; H4 -0.50 -0.59 2.17; N5 1.46 -0.17 2.82; C6 1.84 -1.58 2.96; H7 1.53 -1.98 3.95; H8 2.92 -1.71 2.84; H9 1.33 -2.17 2.17; Si10 2.47 1.01 3.59; Br11 1.82 3.04 2.98; Br12 4.57 0.67 2.98; Br13 2.33 0.85 5.81"}, "run_times": ["a search for a fragment's poses with the learned potential PET-MAD (103 atoms): 998 s on 16 vCPUs (AMD EPYC).", "relaxations with a learned potential, and not DFT (103 atoms): 27 s on one shared H100.", "rev-vdW-DF2 relaxation of a slab, 6 runs (90 to 103 atoms): 52 to 436 s each on 16 vCPUs (AMD EPYC, Intel Xeon).", "rev-vdW-DF2 single point on a slab, with a search for lower electronic states, 3 runs (90 to 103 atoms): 22 to 754 s each on 16 vCPUs (AMD EPYC, Intel Xeon).", "r²SCAN+rVV10 single point on a slab, with a search for lower electronic states, 2 runs (90 to 103 atoms): 124 to 277 s each on 16 vCPUs (AMD EPYC, Intel Xeon).", "optB88-vdW single point on a slab, with a search for lower electronic states, 2 runs (90 to 103 atoms): 68 to 174 s each on 16 vCPUs (Intel Xeon).", "RPBE single point on a slab, with a search for lower electronic states, 2 runs (90 to 103 atoms): 38 to 58 s each on 16 vCPUs (AMD EPYC).", "rev-vdW-DF2 force constants of an adsorbate by finite differences in the DFT code, 3 runs (103 atoms): 348 to 2,125 s each on 16 vCPUs (AMD EPYC, Intel Xeon)."]}